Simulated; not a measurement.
{"formula": "KCu2NbSe4", "space_group": "Ama2", "property": "piezoelectric response", "method": {"name": "r²SCAN+rVV10, from the Berry phases and stresses of strained cells, the Born charges and the vibrations at Γ, at 0 K, with the response to a field in r²SCAN", "program": "dft", "known_error": "In our tests of r²SCAN on three crystals like wurtzite, d₃₃ was 2 to 20% from the measured one, and a soft crystal's coefficients, or those whose electrons' and atoms' parts largely cancel, can be much further off."}, "notes": ["The coefficients are the independent ones of one domain, in Voigt's notation, with x along a and y in the plane of a and b. e is for a held strain, and d for a free crystal. Both change sign in the inverted crystal.", "The remaining notes are on the crystal's structure and ground state.", "r²SCAN+rVV10 puts Cu's and Ag's filled d levels too high, so such a compound's gap is typically 0.6 to 1.1 eV too narrow, and can close."], "caution": "Some of these results are doubtful; see the notes after them.", "structure": {"cell": {"a": 7.62, "b": 18.814, "c": 5.639}, "sites": [["K", "4b", 0.25, 0.1822, 0], ["Cu", "4a", 0, 0, 0.2634], ["Cu", "4b", 0.25, 0.3929, 0.2453], ["Nb", "4b", 0.25, 0.3895, 0.7454], ["Se", "4b", 0.25, 0.2868, 0.4904], ["Se", "4b", 0.25, 0.4972, 0.4972], ["Se", "8c", 0.0089, 0.1076, 0.4964]], "relaxed_in": "r²SCAN+rVV10", "starting_structure": "a measured one from the Crystallography Open Database"}, "values": {"largest_longitudinal_e_C_per_m2": 0.27, "largest_longitudinal_d_pC_per_N": null, "largest_shear_d_pC_per_N": null, "size_of_hydrostatic_d_pC_per_N": 1.7, "largest_longitudinal_g_mV_m_per_N": 108, "largest_thickness_coupling_k2_percent": null, "largest_shear_thickness_coupling_k2_percent": null, "largest_clamped_film_e31f_C_per_m2": 0.43, "largest_harvesting_figure_GPa": null, "e_C_per_m2": {"e15": 0.3, "e24": 0.06, "e31": 0.03, "e32": 0.03, "e33": 0.12}, "d_pC_per_N": null, "elastic_constants_GPa": {"C11": 47.5, "C12": 14.7, "C13": 12.8, "C22": 39.7, "C23": 15.9, "C33": 79.9, "C44": 10.0, "C55": 10.0, "C66": 7.3}}, "ground_state": {"method": "r²SCAN+rVV10", "program": "dft", "energy_above_hull_meV_per_atom": 0, "magnetic_order": "none"}, "notes_on_the_results": {"notes": ["Strain coefficients, for a free crystal, as calculated but too unsure to count: d₁₅ = 29.6, d₂₄ = 5.6, d₃₁ = 0.3, d₃₂ = 0.0 and d₃₃ = 1.4 pC/N.", "The longitudinal e is largest in size along (x, y, z) = (0.77, 0.00, 0.64), at +0.27 C/m². Of that, −0.17 comes from the electrons with the atoms held, and +0.44 from the atoms' shifts.", "The coupling k² of a plate's longitudinal thickness vibration is too unsure to count as a result, since a strain or a vibration is so soft that a small error in its stiffness would change it by more than a quarter. A shear thickness vibration's k² is too unsure to count as a result, since a small error in the forces would change it by more than a quarter.", "In a film that its substrate holds in the plane, the transverse coefficient e₃₁,f, which is the charge on its faces for a stretch in the plane, is up to 0.43 C/m² in size, with the film's normal along (x, y, z) = (0.93, 0.00, 0.37). With that normal, e₃₁,f is −0.43 C/m² for a stretch along (x, y, z) = (−0.37, 0.00, 0.93), against −0.07 for one across that. Of the −0.43, +0.18 comes from the electrons with the atoms held, and −0.61 from the atoms' shifts, to which the vibration at 35 cm⁻¹ (66% Se, 17% K and 17% Cu, by kinetic energy) gives −0.35. Its square over the permittivity is too unsure to count as a result, since a small error in the forces would change that by more than a quarter.", "The strain coefficients d are too unsure to count one by one, since together they would change by more than a quarter with C₁₁, C₂₂, … C₆₆ each 1 GPa stiffer and the vibrations stiffer by their likely error. Most of that change comes from the vibrations, the lowest of which is at 35 cm⁻¹. So stiffened, the largest longitudinal d would be 8.4 pC/N and the largest shear coefficient would be 21.0 pC/N. A plate's largest voltage coefficient g is less sensitive, and is 108 mV m/N in size, with the field along (x, y, z) = (0.75, 0.00, 0.66). The hydrostatic coefficient, which is the polarisation that an equal pressure on all sides gives, is less sensitive, and is 1.7 pC/N in size. For a field along the polar axis, in whichever sense gives the larger result, the least of the three principal strain coefficients is 0.0 pC/N. That is no further from zero than its error of 0.8 pC/N, so its sign isn't settled.", "Those oversensitive figures came out as follows: the longitudinal k² 1.6%, the shear k² 6.8%, e₃₁,f²/ε 1.5 GPa, the largest longitudinal d 11.8 pC/N and the largest shear coefficient 29.6 pC/N."]}, "run_times": {"this_property": ["r²SCAN+rVV10 finite-difference Γ-point phonons with their ground state (16 atoms, 48 k-points): 12 s on one H100 GPU.", "r²SCAN DFPT permittivity and Born charges with their ground state (16 atoms, 48 k-points, further k-points of its own for the field's response): 5 s on one H100 GPU.", "r²SCAN+rVV10 single point with Berry-phase polarisation (16 atoms, 180 k-points): 12 s on one H100 GPU.", "r²SCAN+rVV10 single point with Berry-phase polarisation, 6 runs (16 atoms, 180 k-points): 2.2 to 4.0 min each on 16 vCPUs, summing to 17 min.", "Together these used 4.5 vCPU-hours and 30 s of an H100."]}}